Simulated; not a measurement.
{"formula": "ZnPdO3", "space_group": "R-3", "property": "spin–orbit splittings at the band edges", "method": {"name": "r²SCAN with spin–orbit coupling", "program": "dft", "known_error": "In our tests on 11 semiconductors with no atom heavier than tellurium, r²SCAN's split-off energies were typically 5% under the measured ones (in Carrier and Wei, arXiv:cond-mat/0403409), while its gaps are usually too narrow, and its spin splittings have had only one test against measurement (Sakano et al., arXiv:1205.3005)."}, "notes": ["The bands, and so the gap, were made self-consistent with spin–orbit coupling, with no atom moved.", "The crystal has an inversion, which with time reversal keeps every level twofold, so no band's spins are split.", "Coordinates of k are in the reciprocal axes of the conventional cell.", "The remaining notes are on the crystal's structure and ground state.", "The gap of an oxide of Zn, Cd, In or tetravalent Sn in r²SCAN is often half the real one."], "values": {"r²SCAN_gap_without_the_coupling_eV": 1.52, "r²SCAN_gap_with_the_coupling_eV": 1.52, "valence_top_at": "near k = (0.31, 0.09, 1.11)", "conduction_bottom_at": "near k = (0.17, 0.37, 1.01)", "valence_spin_splitting_meV": 0, "valence_spin_splitting_coefficient_α_eV_Å": 0, "conduction_spin_splitting_meV": 0, "conduction_spin_splitting_coefficient_α_eV_Å": 0}, "structure": {"cell": {"a": 5.153, "c": 13.815}, "sites": [["Zn", "6c", 0, 0, 0.1328], ["Pd", "6c", 0, 0, 0.3409], ["O", "18f", 0.0143, 0.3118, 0.2519]], "relaxed_in": "r²SCAN", "starting_structure": "a calculated one from the Open Quantum Materials Database"}, "ground_state": {"method": "r²SCAN", "program": "dft", "energy_above_hull_meV_per_atom": 27, "magnetic_order": "none"}, "notes_on_the_results": {"notes": ["Without the coupling, neither edge is a threefold level that lies clear of the other bands, so no split-off energy is given."]}, "run_times": {"this_property": ["r²SCAN+SOC single point with band energies (10 atoms, 98 k-points, with a search for the band edges over many further k-points): 10 s on 16 vCPUs (AMD EPYC)."]}}